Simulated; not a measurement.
{"formula": "Mg2Sc3CrS8", "space_group": "R-3m", "property": "effective masses", "method": {"name": "r²SCAN without spin–orbit coupling or phonons, as the bare bands' conductivity masses, averaged over each edge's carriers at 300 K", "program": "The DFT code and BoltzTraP2 26.3.1", "known_error": "We have no test on magnets, whose masses depend strongly on the functional."}, "notes": ["A carrier's mass is the harmonic mean over directions.", "The distance to the next band is the least at one k-point, among the states within 0.1 eV of the edge.", "The moments are held in their order, which a real crystal may have lost at 300 K. Another order, even of nearly the same energy, can halve or double a heavy mass.", "The remaining notes are on the crystal's structure and ground state.", "r²SCAN can choose the wrong magnetic order, or give one to a crystal that really has none."], "caution": "The crystal's structure or ground state is in some doubt; see the notes after the results.", "structure": {"cell": {"a": 7.471, "c": 18.196}, "sites": [["Mg", "6c", 0, 0, 0.3743], ["Sc", "9d", 0.5, 0, 0.5], ["Cr", "3a", 0, 0, 0], ["S", "6c", 0, 0, 0.242], ["S", "18h", 0.1523, 0.8477, 0.0817]], "relaxed_in": "r²SCAN", "starting_structure": "a calculated one from the Materials Project"}, "values": {"electron_mass_mₑ": 1.5, "electron_masses_by_direction_mₑ": {"in the ab plane": 1.5, "along c": 1.6}, "electron_density_of_states_mass_mₑ": 2.7, "effective_density_of_conduction_states_at_300_K_per_cm3": 1.1e+20, "distance_to_the_next_conduction_band_of_its_spin_eV": 0.22, "hole_mass_mₑ": 1.4, "hole_masses_by_direction_mₑ": {"in the ab plane": 1.0, "along c": 4.3}, "hole_density_of_states_mass_mₑ": 2.9, "effective_density_of_valence_states_at_300_K_per_cm3": 1.2e+20, "distance_to_the_next_valence_band_of_its_spin_eV": 0.0}, "ground_state": {"method": "r²SCAN", "program": "dft", "energy_above_hull_meV_per_atom": 21, "magnetic_order": "antiferromagnetic"}, "notes_on_the_results": {"notes": ["Two bands of one spin meet at the valence top.", "The magnetic cell is twice as large as the crystal's primitive cell. That folds the bands, so the next band can be the same one, brought from another wavevector.", "The remaining notes are on the crystal's structure and ground state.", "Without a U, the gap in r²SCAN of a compound with moments on an open d shell can be several times too narrow."]}, "run_times": {"this_property": ["r²SCAN single point with band energies, 7 runs (28 atoms, 64 k-points, spin-polarised): from 12 s (bands at 1 k-point) to 2.2 min (bands at 320 k-points) on 16 vCPUs (AMD EPYC), summing to 9.1 min.", "BoltzTraP2, band interpolation and Boltzmann transport (28 atoms, 22 bands, 453 irreducible k-points): 13 s on 4 vCPUs (AMD EPYC).", "Together these used 2.5 vCPU-hours."]}}